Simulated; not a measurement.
{"formula": "C6H8N12Zn", "space_group": "P-1", "property": "effective masses", "method": {"name": "r²SCAN+rVV10 without spin–orbit coupling or phonons, as the bare bands' conductivity masses, averaged over each edge's carriers at 300 K", "program": "The DFT code and BoltzTraP2 26.3.1"}, "notes": ["A carrier's mass is the harmonic mean over directions.", "The distance to the next band is the least at one k-point, among the states within 0.1 eV of the edge.", "A density-of-states mass gives the effective density of states at 300 K, and can lie under the conductivity mass where a band isn't parabolic.", "Values are capped at 50 mₑ. A heavier mass is only rough, and the interpolation's noise can make it far too light.", "Coordinates of k are in the reciprocal axes of the conventional cell.", "The remaining notes are on the crystal's structure and ground state.", "r²SCAN makes azides too stable beside N₂. So an azide can seem stable though the real one would release energy by giving off N₂.", "The gap in r²SCAN+rVV10 is typically 20 to 30% too narrow, by our tests."], "caution": "Some of these results are doubtful; see the notes after them.", "values": {"electron_mass_mₑ": 6.7, "electron_masses_by_direction_mₑ": {"at 31° from [1−11]": 3.9, "at 15° from the normal to the ac plane": 9.1, "at 14° from c": 12}, "electron_density_of_states_mass_mₑ": 7.0, "effective_density_of_conduction_states_at_300_K_per_cm3": 4.6e+20, "conduction_bottom_at": "near k = (0.27, −0.18, 0.22)", "distance_to_the_next_conduction_band_eV": 0.03, "hole_mass_mₑ": 20, "hole_masses_by_direction_mₑ": {"at 3° from b": 7.3, "at 18° from a": "over 50", "at 10° from the normal to the ab plane": "over 50"}, "hole_density_of_states_mass_mₑ": 13, "effective_density_of_valence_states_at_300_K_per_cm3": 1.1e+21, "valence_top_at": "zone-boundary point k = (0.5, 0, 0)", "distance_to_the_next_valence_band_eV": 0.07}, "structure": {"cell": {"a": 7.409, "b": 8.668, "c": 9.146, "alpha": 95.71, "beta": 104.56, "gamma": 101.75}, "sites": [["Zn", "2i", 0.1441, 0.1675, 0.4623], ["C", "2i", 0.141, 0.9009, 0.2171], ["C", "2i", 0.1478, 0.7345, 0.979], ["C", "2i", 0.2505, 0.1272, 0.1621], ["C", "2i", 0.3391, 0.7054, 0.9657], ["C", "2i", 0.4065, 0.2005, 0.7844], ["C", "2i", 0.4588, 0.4143, 0.6907], ["N", "2i", 0.0088, 0.4347, 0.7033], ["N", "2i", 0.0761, 0.4724, 0.3413], ["N", "2i", 0.1324, 0.9144, 0.5518], ["N", "2i", 0.1666, 0.3789, 0.3813], ["N", "2i", 0.1875, 0.056, 0.2718], ["N", "2i", 0.1748, 0.8816, 0.081], ["N", "2i", 0.2506, 0.8362, 0.5675], ["N", "2i", 0.2454, 0.0249, 0.0436], ["N", "2i", 0.3495, 0.2621, 0.6583], ["N", "2i", 0.3686, 0.7663, 0.5828], ["N", "2i", 0.4204, 0.5511, 0.1713], ["N", "2i", 0.4573, 0.6883, 0.1127], ["H", "2i", 0.0595, 0.7432, 0.8666], ["H", "2i", 0.0841, 0.8024, 0.2697], ["H", "2i", 0.0714, 0.6386, 0.0253], ["H", "2i", 0.2984, 0.2549, 0.171], ["H", "2i", 0.3129, 0.5965, 0.8853], ["H", "2i", 0.3499, 0.0827, 0.8055], ["H", "2i", 0.4183, 0.8051, 0.926], ["H", "2i", 0.4448, 0.499, 0.6124]], "relaxed_in": "r²SCAN+rVV10", "starting_structure": "a measured one from the Crystallography Open Database"}, "ground_state": {"method": "r²SCAN+rVV10", "program": "dft", "energy_above_hull_meV_per_atom": 282, "magnetic_order": "none"}, "notes_on_the_results": {"notes": ["Holes, whose edge lies at the zone-boundary point k = (0.5, 0, 0): 7.35 mₑ at 3° from b, 86 at 18° from a and 220 at 10° from the normal to the ab plane, with a harmonic mean of 19.7. Their density-of-states mass, with all bands and valleys, is 12.6 mₑ. At the edge's own wavevector, the next band lies 0.20 eV lower. Among the states within 0.1 eV of the edge, that vertical distance falls to about 0.07 eV."], "on_the_method": {"known_error": "We have no test on bands as narrow as its electrons' and holes', whose masses depend strongly on the functional, and whose real carriers often hop as small polarons."}}, "run_times": {"this_property": ["r²SCAN+rVV10 single point with band energies, 6 runs (54 atoms, 18 k-points): from 9 s (bands at 1 k-point) to 2.2 min (bands at 320 k-points) on 16 vCPUs, summing to 5.0 min.", "BoltzTraP2, band interpolation and Boltzmann transport (54 atoms, 8 bands, 365 irreducible k-points): 8 s on 4 vCPUs (AMD EPYC).", "Together these used 81 vCPU-minutes."]}}